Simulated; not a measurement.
{"formula": "Fe4Ir3Pd", "space_group": "Pmmm", "property": "electric field gradients and quadrupole couplings", "method": {"name": "r²SCAN", "program": "our DFT code", "known_error": "These runs use our DFT code's usual PAW data, as the ground state did."}, "notes": ["The gradients are for atoms at rest. Vzz is the tensor's principal value of largest size. A coupling is the size of eQVzz/h, for the isotope's tabulated quadrupole moment Q (Stone, IAEA, INDC(NDS)-0833, 2021). A site's number counts its element's sites in the structure's order.", "Spin–orbit coupling is left out, which can move the gradients at and beside Ir. In our tests it moved some heavy elements' by next to nothing, and Bi's in Bi₂Se₃ by over half.", "The gradients are those of the magnetic state, whose order, uneven filling of the orbitals or slight distortion can give a site a gradient or an asymmetry that the structure's symmetry forbids. Where it makes a site's atoms differ, the largest is given. An NQR line leaves out the hyperfine field of that order, which would split it.", "The remaining notes are on the crystal's structure and ground state.", "r²SCAN puts the magnetic metals Cr, Fe and Co too low in energy beside many of their compounds, so one that has been made can seem unstable, most of all where that element is among its competing phases.", "r²SCAN can give a metal moments that are too large, or that the real one lacks, and can choose the wrong order."], "caution": "Some of these results are doubtful; see the notes after them.", "structure": {"cell": {"a": 3.407, "b": 3.973, "c": 7.931}, "sites": [["Fe", "1a", 0, 0, 0], ["Fe", "1c", 0, 0, 0.5], ["Fe", "2r", 0, 0.5, 0.2448], ["Ir", "1f", 0.5, 0.5, 0], ["Ir", "2s", 0.5, 0, 0.2501], ["Pd", "1h", 0.5, 0.5, 0.5]], "relaxed_in": "r²SCAN", "starting_structure": "a calculated one from the Alexandria database"}, "values": {"sites": {"Fe1": {"Vzz_1e21_V_per_m2": -0.94, "asymmetry": 0.18}, "Fe2": {"Vzz_1e21_V_per_m2": 2.65, "asymmetry": 0.2}, "Fe3": {"Vzz_1e21_V_per_m2": 1.6, "asymmetry": 0.81}, "Ir1": {"Vzz_1e21_V_per_m2": 9.58, "asymmetry": 0.16, "Vzz_axis": "along a", "isotope": "191Ir", "quadrupole_coupling_size_MHz": 189, "highest_NQR_line_MHz": 95.0}, "Ir2": {"Vzz_1e21_V_per_m2": 10.3, "asymmetry": 0.05, "Vzz_axis": "along a", "isotope": "191Ir", "quadrupole_coupling_size_MHz": 203, "highest_NQR_line_MHz": 102}, "Pd": {"Vzz_1e21_V_per_m2": 3.68, "asymmetry": 0.21, "isotope": "105Pd", "quadrupole_coupling_size_MHz": 58.7, "highest_NQR_line_MHz": 17.5}}}, "ground_state": {"method": "r²SCAN", "program": "our DFT code", "energy_above_hull_meV_per_atom": 28, "magnetic_order": "antiferromagnetic"}, "notes_on_the_results": {"notes": ["By Löwdin's projections in our DFT code, Ir1's d orbitals hold 8.09 electrons, and dxy + dx²−y² − (dxz + dyz)/2 − dz² is −0.10, with z along the axis of Vzz; Ir2's d orbitals hold 8.15 electrons, and dxy + dx²−y² − (dxz + dyz)/2 − dz² is −0.06, with z along the axis of Vzz. These counts move charge from anions to cations, so they compare only between sites with like neighbours, and to about 0.03 electron. A positive imbalance makes Vzz more positive, but uneven p orbitals, which aren't counted, often outweigh it.", "The gradient at Pd is what is left of large parts that cancel. In our repeats of gradients over 0.3 × 10²¹ V/m² that passed our other checks, our DFT code's and VASP's sizes differed by over a quarter at 3 of 36 sites of Pd.", "The gradient at Ir1 and Ir2 is less sure than the known error says.", "At Fe1, Fe2, Fe3 and Pd, a coarser mesh of k-points may change the gradient by up to a quarter, or by 0.04 × 10²¹ V/m² where it is small.", "Where the asymmetry is near 1, Vzz's sign and axis say little."]}, "run_times": {"this_property": ["Our DFT code, r²SCAN single point with electric field gradients (16 atoms, 840 k-points, spin-polarised): 1.7 min on 16 vCPUs (Intel Xeon).", "Our DFT code, r²SCAN single point with electric field gradients on a coarser k-mesh as a check (16 atoms, 400 k-points, spin-polarised): 59 s on 16 vCPUs (Intel Xeon).", "Our DFT code, r²SCAN single point (16 atoms, 400 k-points, spin-polarised): 36 s on 16 vCPUs (AMD EPYC).", "Together these used 52 vCPU-minutes."]}}